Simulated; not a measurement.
{"step": "AlH3(N(CH3)3)* → AlH3* + N(CH3)3*", "covered_by": "N(CH3)2*, 4 in the cell, or 3.4 a nm²", "face": "Al₃Sc(111)", "about": "Part of a network of reactions for the thermal atomic layer deposition of Al3Sc on itself. The slab was cut from the crystal at rev-vdW-DF2's lattice (a = 4.094 Å), and is 7.3 Å thick, with its lowest 50% of atoms held and Al and Sc outermost. In rev-vdW-DF2 it had the lowest surface energy of 9 endings of 5 low-index faces that aren't polar, each in its smallest cell, at chemical potentials midway between those of the film's equilibria with its two neighbouring solids. In rev-vdW-DF2's tests of this slab with Cl, CO and an adatom, a finer k-mesh than the energies' moved an energy of adsorption by up to 0.03 eV (2.3%), a wider cell (where the site was the same) by 0.04 eV (2.8%), and more held layers by 0.11 eV (7.6%), where the percentages are of those energies' mean size.", "method": "Plane-wave PAW DFT in our DFT code. rev-vdW-DF2 made the structures and vibrations, from starts that learned potentials proposed, and r²SCAN+rVV10, optB88-vdW and RPBE are single points on those structures. optB88-vdW is close kin to rev-vdW-DF2, so their agreement shows little. RPBE has no dispersion, so it binds large fragments too weakly, to the slab and to each other. A star marks what is adsorbed. Energies are electronic, with no zero-point energy unless they say so. PET-MAD ran with D3 dispersion. The slab is Al48Sc16, with its lowest 32 atoms held, in a cell of 1.16 nm² by 27.5 Å, with a dipole correction. Its k-mesh is 2×2 shifted for structures and 3×3 shifted for energies, which are extrapolated from a Gaussian smearing of 0.2 eV. Each energy had a search for lower electronic states. rev-vdW-DF2's also tested for a magnet, and the other methods have spin only where it found one. In a bond or a structure the slab's atoms are marked (s) and the layer's (l), and z is from the slab's highest atom under the layer alone. Atoms count as bonded within 1.22 times the sum of their covalent radii plus 0.1 Å, and hollows of different stacking aren't told apart. Wavenumbers are with the slab held still, so by the reduced mass the stretch of a bond to one of its atoms is too low, by up to about half where that atom is much the lighter. The layer is held still too, so the stretch of a heavy atom's bond to one of its light atoms can be several times too low. The layer's copies are spectators, and whatever the equation names is added to them. Every structure has that same count, which stay whole on the slab but are arranged anew, and its energy is taken against the layer alone, as its own search arranged it, which needn't be the lowest way. What is added can squeeze the spectators into the rest of a small cell, which can cost more than on a wide face at this coverage. Only a metal atom that is added, bare or in a complex, may bond to spectators, and not if one of its ligands is their like. Any other bond to one counts as another species, and so as another step. Whether such a layer would form, or last at a process's temperature, isn't tested here. Each reactant and product is at its lowest found, in a cell of its own with the whole layer. But AlH3(N(CH3)3)* was sought by landing the free molecule, so a lower form may lie behind a barrier. A path may pass through such a form, and the values still count from the given one.", "the_layer_alone_in_rev-vdW-DF2": {"copies_by_their_bonds": {"N to 1 Al and 1 Sc": 4}}, "search": "The learned potential PET-MAD began 18 scans and 40 guesses with the bonds half made, tried tops in 32 further arrangements of the spectators, and refined the lowest. DFT tried 3 of its lowest paths, and a lower one may exist. Moves between sites, of the spectators too, are taken to be faster than the step.", "known_errors": ["Against 15 barriers of small molecules on Ru, Rh, Ir and NiAl, derived from measurements (three are those of functionals that match molecular beams, one of them RPBE), the mean absolute error was 0.41 eV (46% of the mean size) in rev-vdW-DF2, 0.50 (55%) in r²SCAN+rVV10, 0.35 (39%) in optB88-vdW and 0.16 (18%) in RPBE. On average rev-vdW-DF2 put the 7 from the gas 0.56 eV (77%) too low, the 5 splittings on the surface 0.29 eV (31%) too low and the 3 recombinations 0.28 eV (22%) too high. In rev-vdW-DF2, 29 differences between them of over 0.2 eV (0.87 on average) were 58% off, and 86% had the right sign. So rev-vdW-DF2 missed our pass mark (0.2 eV and 25%, with differences under 50% off and 85% right in sign). RPBE met it. Trends between faces are barely tested. No measured case had a halogen, a precursor or a large ligand, or was on Mo or a silicide.", "In all 26 whole reactions that were checked against tabulated enthalpies (of metal halides, carbonyls and RuO₄), all four methods put the way from the gaseous precursor to the film too far uphill, by a mean 1.6 to 1.9 eV a molecule (47% to 57% of the mean size). Their spread doesn't show this error, and how it's shared among the steps is unknown.", "That check is of clean faces. Among spectators only two values were checked, water's binding among O on Ru and CO's barrier to burning among O on Rh (with 0.44 of a layer, against the measured 0.5), and the mean absolute error was 0.18 eV (20% of the mean size) in rev-vdW-DF2, 0.33 (37%) in r²SCAN+rVV10, 0.18 (21%) in optB88-vdW and 0.27 (30%) in RPBE. These are too few for a pass.", "A lower arrangement may exist. A fragment that is no step's reactant has seldom had such a start.", "Of 161 random states and tops on covered faces, a search twice as long from another seed found one lower by over 0.1 eV for 29 (18%), by 1.12 eV at most, and only a higher one for 25. It found one for 1 of the 2 that had none.", "In 14 random cases with no spin in the narrower cells, VASP's r²SCAN+rVV10 gave the saddles' heights over their two ends within 0.008 eV of this program's on average (1.0% of their mean size), and 0.04 eV at worst."], "outcome": "On the lowest proposed path DFT couldn't converge this step's saddle, so the barrier is only an estimate, which may be too high or too low. The top is no stationary point: DFT relaxed it with its reacting coordinates held where PET-MAD's path was highest, and with springs on any other bond within the adsorbate that was about to part. Its distances from the slab were held too, as a first relaxation slid away from that point or was otherwise unsound. ", "top_above_the_reactants_eV": {"clean": {"rev-vdW-DF2": 0.65, "r²SCAN+rVV10": 0.76, "optB88-vdW": 0.63, "RPBE": 0.52}}, "top_above_the_free_molecule_eV": {"clean": {"rev-vdW-DF2": -0.85, "r²SCAN+rVV10": -0.86, "optB88-vdW": -0.87, "RPBE": -0.18}}, "entrance": "PET-MAD pressed the molecule through the layer onto the slab and lifted it off in several ways, and DFT relaxed only the highest point of the lowest one or two, with the height of its centre held and springs that keep its bonds from stretching far, which can raise it. A point whose layer then moved by over 0.8 Å is passed over, so the easiest way in may be lower. It lay 5.2 Å from the slab, and at -0.21 eV against the free molecule in rev-vdW-DF2. So no clear barrier over the gas was seen, but the potential may hide one further in.", "in_rev-vdW-DF2": {"apart": {"AlH3(N(CH3)3)*": "Al to 2 Al and 1 Sc; H to 1 Sc; H to 1 Al"}, "at_the_top": {"bonds_to_the_slab_Å": {"Al1–Sc(s)": [2.61], "Al1–Al(s)": [2.67], "H15–Sc(s)": [2.03], "H16–Al(s)": [1.94], "H16–Sc(s)": [2.06]}, "own_bonds_Å": {"C2–N6": 1.46, "N6–C7": 1.46, "N6–C11": 1.46, "Al1–H15": 1.7, "Al1–H16": 1.88, "Al1–H17": 1.59}, "bader_charge_e": -0.91, "bader_charges_e": {"Al1": 1.33, "C2": 0.32, "N6": -0.95, "C7": 0.33, "C11": 0.34}, "work_function_eV": {"the_layer_alone": 3.24, "with_it": 3.44}, "wavenumbers_cm-1": "35 57 67 86 92 108 114 165 263 274 281 296 374 383 411 424 484 532 641 821 904 1022 1028 1031 1047 1083 1084 1098 1166 1254 1255 1384 1386 1395 1413 1424 1426 1430 1446 1447 1454 1839 2778 2804 2817 2953 2975 2978 3003 3024 3026", "to_the_nearest_spectators_Å": ["H13–H(l) 2.13", "Al1–H(l) 2.73", "Al1–H(l) 2.82"], "structure_Å": "Al1 0.00 0.00 1.82; C2 3.06 -3.30 3.25; H3 3.60 -2.78 2.45; H4 2.63 -4.23 2.84; H5 3.80 -3.58 4.05; N6 1.99 -2.46 3.77; C7 2.53 -1.18 4.22; H8 1.72 -0.56 4.63; H9 3.31 -1.31 5.00; H10 2.97 -0.64 3.37; C11 1.28 -3.12 4.85; H12 0.43 -2.49 5.17; H13 0.88 -4.08 4.50; H14 1.93 -3.31 5.73; H15 1.54 0.68 1.54; H16 0.85 -1.38 0.87; H17 -0.39 -0.08 3.37; Sc(s) 1.34 0.15 -0.41; Al(s) -1.60 0.21 -0.31; Al(s) -0.09 -2.34 -0.53; H(l) -0.15 -5.54 3.35; H(l) -1.47 -2.03 2.89; H(l) -2.72 0.46 2.41"}}, "notes": ["In RPBE the reactant lies above the free molecule at this structure, so barriers and rates from that state mean little there."], "doubts": ["Some of these results are doubtful; see the notes after them."], "notes_on_the_results": {"doubts": ["In rev-vdW-DF2 1 of 7 starts of AlH3(N(CH3)3)* didn't stay as they were. The lowest of those became AlH2(N(CH3)3)* + H*, 0.09 eV above the given state, which may be short-lived.", "In rev-vdW-DF2 2 of 5 starts of AlH3(N(CH3)3)* on the clean face didn't stay as they were. The lowest of those became AlH2(N(CH3)3)* + H*, 0.21 eV below the given state, which may be short-lived.", "On PET-MAD 14 of 112 starts of AlH3(N(CH3)3)* on the clean face broke up, so it may split as it lands. Its state is only the lowest that stayed whole."]}, "run_times": ["a search for a fragment's layers with the learned potential PET-MAD (172 atoms): 4,775 s on 16 vCPUs (AMD EPYC).", "anneals by molecular dynamics, and relaxations with a learned potential, and not DFT (100 atoms): 102 s on one shared H100.", "relaxations with a learned potential, and not DFT (100 atoms): 1 s on one shared H100.", "rev-vdW-DF2 relaxation of a slab in our DFT code, 5 runs (100 atoms): 82 to 137 s each on 16 vCPUs (AMD EPYC, Intel Xeon).", "rev-vdW-DF2 single point on a slab in our DFT code, with a search for lower electronic states, 4 runs (100 to 117 atoms): 57 to 515 s each on 16 vCPUs (AMD EPYC, Intel Xeon).", "a search for a fragment's poses with the learned potential PET-MAD (81 atoms): 1,122 s on 16 vCPUs (AMD EPYC).", "a search for a step's saddles with the learned potential PET-MAD, 2 runs (81 to 117 atoms): 1,309 to 2,166 s each on 16 vCPUs (AMD EPYC, Intel Xeon).", "a search for a fragment's poses among spectators with the learned potential PET-MAD (117 atoms): 1,295 s on 16 vCPUs (AMD EPYC).", "rev-vdW-DF2 search for a saddle and its ends in our DFT code, with the learned potential PET-MAD choosing the steps (117 atoms): 581 s on 16 vCPUs (Intel Xeon).", "r²SCAN+rVV10 single point on a slab in our DFT code, with a search for lower electronic states, 2 runs (100 to 117 atoms): 94 to 191 s each on 16 vCPUs (AMD EPYC, Intel Xeon).", "optB88-vdW single point on a slab in our DFT code, with a search for lower electronic states, 2 runs (100 to 117 atoms): 32 to 70 s each on 16 vCPUs (AMD EPYC, Intel Xeon).", "RPBE single point on a slab in our DFT code, with a search for lower electronic states, 2 runs (100 to 117 atoms): 23 to 108 s each on 16 vCPUs (AMD EPYC, Intel Xeon).", "rev-vdW-DF2 relaxation of a held top in our DFT code, with the learned potential PET-MAD choosing the steps (117 atoms): 60 s on 16 vCPUs (AMD EPYC).", "rev-vdW-DF2 force constants of an adsorbate by finite differences in our DFT code, 3 runs (117 atoms): 382 to 788 s each on 16 vCPUs (AMD EPYC, Intel Xeon)."]}